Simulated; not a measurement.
{"formula": "V3CrFe2", "space_group": "P4/mmm", "property": "orbital make-up of the electronic states", "method": {"name": "r²SCAN, with Löwdin's projections of the states", "program": "our DFT code", "known_error": "In our tests on 61 crystals, our DFT code and VASP agreed within 0.05 eV on a centre and 1 point on a share nine times in ten, but another choice of orbitals often changes a share by 10 to 60% of itself, and typically moves a centre by 0.1 eV, or by 0.3 for an early metal's d and 0.7 for a metal's p."}, "notes": ["Our DFT code projects the states on free atoms' orbitals, made orthogonal by Löwdin's method, and our own script averages over energy, so counts and shares are approximate.", "A shell's centre is the mean energy of the middle 80% of its filled states, over all its element's atoms, and its marks are the means around their 10% and 90% points. Its count includes its share of the bonds, so a formally empty shell has one too.", "Energies are from the Fermi level, and states are counted down to −12 eV, or −17 for V 3d and Cr 3d. A shell may have gaps between its marks, so its centre is a mean and needn't be a level. Weight in a distant band can pull a mark far out, and the centre too.", "Densities of states are of both spins, and are converged to about 5%, except beside narrow peaks and in dips. Those at the Fermi level are averaged over about 0.1 eV, so beside a steep edge they take in its tail.", "The rest of the states lies in shells that aren't named, such as most elements' outer s, or in no orbital, as between the atoms. Most metals' empty p shells aren't projected on, so their neighbours' counts and shares take in part of that weight.", "The remaining notes are on the crystal's structure and ground state.", "r²SCAN puts the magnetic metals Cr, Fe and Co too low in energy beside many of their compounds, so one that has been made can seem unstable, most of all where that element is among its competing phases.", "r²SCAN can give a metal moments that are too large, or that the real one lacks, and can choose the wrong order.", "r²SCAN's large moments on V made several metals' volumes over 5% too large in our tests."], "values": {"filled_shells": {"V 3d": {"electrons_per_atom": 3.9, "centre_eV": -2.12, "lower_mark_eV": -4.0, "upper_mark_eV": -0.6}, "Cr 3d": {"electrons_per_atom": 5.2, "centre_eV": -1.91, "lower_mark_eV": -3.5, "upper_mark_eV": -0.9}, "Fe 3d": {"electrons_per_atom": 6.7, "centre_eV": -3.05, "lower_mark_eV": -4.4, "upper_mark_eV": -1.3}}, "states_at_the_fermi_level_per_eV_per_atom": 0.62, "mean_states_per_eV_per_atom_in_ranges_from_the_fermi_level": {"−1.5 to 0 eV": 1.02, "−0.3 to 0 eV": 0.55, "0 to 0.3 eV": 0.6, "0 to 1.5 eV": 1.09}, "shares_at_the_fermi_level_percent": {"V 3d": 62, "Fe 3d": 15, "Cr 3d": 6, "the rest": 17}, "states_at_the_fermi_level_per_eV_per_atom_of_its_element": {"V 3d": 0.77, "Cr 3d": 0.23, "Fe 3d": 0.28}}, "structure": {"cell": {"a": 2.949, "c": 8.833}, "sites": [["V", "1a", 0, 0, 0], ["V", "2g", 0, 0, 0.3328], ["Cr", "1d", 0.5, 0.5, 0.5], ["Fe", "2h", 0.5, 0.5, 0.1684]], "relaxed_in": "r²SCAN", "starting_structure": "a calculated one from the Alexandria database"}, "ground_state": {"method": "r²SCAN", "program": "our DFT code", "energy_above_hull_meV_per_atom": 11, "magnetic_order": "ferrimagnetic"}, "notes_on_the_results": {"notes": ["Within 1.5 eV of the Fermi level the density of states, per eV and atom and averaged over about 0.1 eV, is highest (1.92) at the upper end of that range. Within 1.5 eV of the Fermi level it is lowest (0.53) at −0.35 eV."]}, "run_times": {"this_property": ["Our DFT code, r²SCAN single point with density of states (6 atoms, 576 k-points, 3,872-point k-mesh for the density of states, spin-polarised): 24 s on 16 vCPUs (AMD EPYC)."]}}